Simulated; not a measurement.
{"formula": "Li4SrIn8", "space_group": "I4/mmm", "property": "orbital make-up of the electronic states", "method": {"name": "r²SCAN, with Löwdin's projections of the states", "program": "our DFT code", "known_error": "In our tests on 61 crystals, our DFT code and VASP agreed within 0.05 eV on a centre and 1 point on a share nine times in ten, but another choice of orbitals often changes a share by 10 to 60% of itself, and typically moves a centre by 0.1 eV, or by 0.3 for an early metal's d and 0.7 for a metal's p."}, "notes": ["Our DFT code projects the states on free atoms' orbitals, made orthogonal by Löwdin's method, and our own script averages over energy, so counts and shares are approximate.", "A shell's centre is the mean energy of the middle 80% of its filled states, over all its element's atoms, and its marks are the means around their 10% and 90% points. Its count includes its share of the bonds, so a formally empty shell has one too.", "Energies are from the Fermi level, and states are counted down to −17 eV. A shell may have gaps between its marks, so its centre is a mean and needn't be a level. Weight in a distant band can pull a mark far out, and the centre too.", "Densities of states are of both spins, and are converged to about 5%, except beside narrow peaks and in dips. Those at the Fermi level are averaged over about 0.1 eV, so beside a steep edge they take in its tail.", "The rest of the states lies in shells that aren't named, such as most elements' outer s, or in no orbital, as between the atoms. Most metals' empty p shells aren't projected on, so their neighbours' counts and shares take in part of that weight.", "The empty d shell of Sr is projected on for the shares, and not for the counts.", "The d shell of Sr is wide enough to take in part of the neighbours' states, so its weight at the Fermi level can be too high.", "These states are calculated without spin–orbit coupling, which would split In 5p."], "values": {"filled_shells": {"In 5s": {"electrons_per_atom": 1.2, "centre_eV": -5.31, "lower_mark_eV": -8.3, "upper_mark_eV": -1.6}, "In 5p": {"electrons_per_atom": 2.2, "centre_eV": -2.79, "lower_mark_eV": -6.8, "upper_mark_eV": -0.6}}, "states_at_the_fermi_level_per_eV_per_atom": 0.31, "mean_states_per_eV_per_atom_in_ranges_from_the_fermi_level": {"−1.5 to 0 eV": 0.33, "−0.3 to 0 eV": 0.31, "0 to 0.3 eV": 0.35, "0 to 1.5 eV": 0.35}, "shares_at_the_fermi_level_percent": {"In 5p": 64, "In 5s": 17, "Sr 4d": 11, "the rest": 8}, "states_at_the_fermi_level_per_eV_per_atom_of_its_element": {"Sr 4d": 0.43, "In 5s": 0.088, "In 5p": 0.33}}, "structure": {"cell": {"a": 9.946, "c": 5.958}, "sites": [["Li", "8f", 0.25, 0.25, 0.25], ["Sr", "2a", 0, 0, 0], ["In", "8i", 0.3441, 0, 0], ["In", "8j", 0.2746, 0.5, 0]], "relaxed_in": "r²SCAN", "starting_structure": "a calculated one from the Alexandria database"}, "ground_state": {"method": "r²SCAN", "program": "our DFT code", "energy_above_hull_meV_per_atom": 34, "magnetic_order": "none"}, "notes_on_the_results": {"notes": ["Within 1.5 eV of the Fermi level the density of states, per eV and atom and averaged over about 0.1 eV, is highest (0.50) at the lower end of that range. Within 1.5 eV of the Fermi level it is lowest (0.28) at −1.15 eV."]}, "run_times": {"this_property": ["Our DFT code, r²SCAN single point with density of states, 2 runs (13 atoms, 7×7×7 k-mesh, 13×13×13 k-mesh for the density of states): 36 to 46 s each on 16 vCPUs (Intel Xeon).", "Of these, the runs added for the analysis of the shells (methods run: r²SCAN) used 9.6 vCPU-minutes.", "Of these, the runs added for the analysis of the Fermi level (methods run: r²SCAN) used 12 vCPU-minutes.", "A calculation may also rest on runs that weren't added for it."]}}